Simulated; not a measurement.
{"formula": "PtSi", "space_group": "Pnma", "property": "relaxed structure and ground state", "method": {"name": "r²SCAN+D3", "program": "dft", "in_general": "The crystal is relaxed with density functional theory in a plane-wave PAW code, using r²SCAN+D3, with spin. That is r²SCAN, a meta-GGA functional, with the D3(BJ) correction for dispersion forces. DFT starts from a learned potential's guess (PET-MAD or PET-OMat) where that lies near the starting structure, and from the starting structure too where the guess goes far. A few collinear magnetic orders are tried wherever a moment survives, and the relaxation keeps the starting symmetry unless such an order lowers it. All this is at 0 K, for perfectly ordered crystals, without zero-point energy, spin–orbit coupling or a Hubbard U. D3 adds an attraction between pairs of atoms, whose strength goes by their elements and their numbers of neighbours. It is used with Becke–Johnson damping and without its three-body term. D4 has one, but its pair terms differ too, since they depend on charges and have other fitted numbers. In the binding between layers, chains or molecules, that difference outweighed the triples in about half of 38 crystals that we compared. For some elements the pairs' strength can change abruptly with the number of neighbours, which put steps of up to 75 meV per atom in the energies of their measured crystals as we scaled the cells. Such steps turned up with Cr, Mn, Fe, Co, Ni, Ge, Mo, Tc, Ru, Pd, In, Sn, W, Re, Tl and Pb, though seldom with some of them."}, "values": {"volume_Å3_per_atom": 14.85, "density_g_per_cm3": 12.48, "formation_energy_eV_per_atom": -0.71, "band_gap_eV": 0.0, "magnetic_order": "none"}, "structure": {"cell": {"a": 5.583, "b": 3.591, "c": 5.924}, "sites": [["Pt", "4c", 0.0048, 0.25, 0.1931], ["Si", "4c", 0.323, 0.25, 0.9177]], "relaxed_in": "r²SCAN+D3", "starting_structure": "a measured one from the Crystallography Open Database", "before_relaxation": {"space_group": "Pnma", "cell": {"a": 5.577, "b": 3.587, "c": 5.916}, "sites": [["Pt", "4c", 0.0044, 0.25, 0.1922], ["Si", "4c", 0.323, 0.25, 0.917]]}}, "measured": ["Measured at an unlisted temperature: a = 5.577 Å, b = 3.587 Å and c = 5.916 Å (Graeber et al., Acta Crystallographica B 29, 1991, 1973; COD 2106969). The relaxed volume is 0.3% larger. In the measured cell, the relaxed fractional coordinates put every atom within 0.01 Å of its measured place."], "notes_on_the_results": {"notes": ["Relaxed PtSi: space group Pnma, 8 atoms in the primitive cell, 14.85 Å³ per atom, 12.48 g/cm³", "Neighbours: Pt has 6 Si at 2.41 to 2.65 Å and 4 Pt (2 at 2.87 and 2 at 2.91 Å). Si has 6 Pt at 2.41 to 2.65 Å and 2 Si at 2.84 Å.", "Formation energy: −0.710 eV per atom, from fcc Pt (space group Fm-3m) and Si (space group Fd-3m).", "Magnetism: no moments. No lower state came from starting with parallel spins.", "Band gap (r²SCAN+D3): none, so it is a metal. Its electrons could fill whole bands, but these overlap the next by at least 1.71 eV. The density of states at the Fermi level, averaged over about 0.1 eV, is 0.22 per eV per atom."]}, "run_times": {"this_calculation": ["r²SCAN+D3 single point, 5 runs (8 atoms): from 6 s (72 k-points, spin-polarised) to 16 s (756 k-points) on 4 vCPUs (Intel Xeon), summing to 53 s.", "r²SCAN+D3 relaxation, 2 runs (8 atoms): 6 s (320 k-points, 7 steps) and 13 s (756 k-points, 5 steps) on 16 vCPUs (Intel Xeon).", "r²SCAN+D3 single point with band energies (8 atoms, 400 k-points, bands at 307 k-points): 7 s on 16 vCPUs (Intel Xeon).", "s-dftd3, D3 dispersion energies at several volumes (8 atoms): 1 s on 4 vCPUs (AMD EPYC).", "Together these used 11 vCPU-minutes."]}}